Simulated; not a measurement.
{"formula": "C12H12BN8Tl", "space_group": "P-1", "property": "relaxed structure and formation energy", "method": {"name": "r²SCAN+rVV10", "program": "dft", "known_error": "On molecular and organic crystals with hydrogen in our tests, none with a Hubbard U, it put 14 formation energies 0.1 eV per atom below their measured enthalpies, and made volumes 5% too small, on average. Its competing phases and elements may have used one too. Put on one zero, their energies agreed within 0.13 meV per atom in nine of ten, but about one magnetic run in fifty ended in another state."}, "notes": ["The values with spin–orbit coupling rest on a further run, with no atom moved. All the others leave it out.", "The hull is built from a list of measured and predicted phases of these elements, in the same method. Most of those were relaxed by a learned potential and then loosely by DFT, which in a few left the potential's cell as it was.", "Without spin–orbit coupling, which lowers free atoms of Tl, Pb, Bi and Po, the cohesive energy is too high.", "The formation energy leaves out zero-point energy, which matters with so much hydrogen.", "An organic compound can lie far above the hull and still keep, since its bonds change only over high barriers.", "The groups are judged by their atoms' distances, and leave out bonds to metals.", "A label such as C1 counts that element's sites, in the structure's order.", "Our list of phases has no other structure of this formula, so none was compared.", "The gap in r²SCAN+rVV10 is typically 20 to 30% too narrow, by our tests.", "With spin–orbit coupling a gap in r²SCAN+rVV10 is usually too narrow, so it needn't be nearer the real one than the gap without."], "structure": {"cell": {"a": 8.27, "b": 8.737, "c": 10.159, "alpha": 92.44, "beta": 100.66, "gamma": 104.99}, "sites": [["Tl", "2i", 0.0367, 0.3221, 0.1241], ["B", "2i", 0.3998, 0.2877, 0.7227], ["C", "2i", 0.1597, 0.6939, 0.3157], ["C", "2i", 0.1997, 0.0326, 0.7872], ["C", "2i", 0.2026, 0.3025, 0.4944], ["C", "2i", 0.2003, 0.0903, 0.3792], ["C", "2i", 0.2511, 0.4855, 0.8076], ["C", "2i", 0.2511, 0.0727, 1.0027], ["C", "2i", 0.3045, 0.0956, 0.5017], ["C", "2i", 0.3035, 0.7464, 0.1608], ["C", "2i", 0.3195, 0.6789, 0.3661], ["C", "2i", 0.3502, 0.2024, 0.9572], ["C", "2i", 0.3834, 0.7071, 0.7459], ["C", "2i", 0.4676, 0.5975, 0.7178], ["N", "2i", 0.1371, 0.2214, 0.3753], ["N", "2i", 0.1569, 0.967, 0.8949], ["N", "2i", 0.1503, 0.7368, 0.1864], ["N", "2i", 0.2476, 0.6356, 0.8025], ["N", "2i", 0.3056, 0.2319, 0.5759], ["N", "2i", 0.3168, 0.1761, 0.8189], ["N", "2i", 0.3824, 0.4554, 0.7581], ["N", "2i", 0.4121, 0.7129, 0.2664], ["H", "2i", 0.0535, 0.6806, 0.366], ["H", "2i", 0.1475, 0.9797, 0.6853], ["H", "2i", 0.1594, 0.3948, 0.8449], ["H", "2i", 0.1649, -0.0004, 0.2958], ["H", "2i", 0.1806, 0.4139, 0.5252], ["H", "2i", 0.2421, 0.0485, 0.1045], ["H", "2i", 0.3411, 0.7786, 0.0673], ["H", "2i", 0.3756, 0.0149, 0.5423], ["H", "2i", 0.3757, 0.6518, 0.4637], ["H", "2i", 0.4146, 0.8325, 0.7323], ["H", "2i", 0.4383, 0.3099, 1.0101], ["H", "2i", 0.42, 0.3915, 0.3246]], "relaxed_in": "r²SCAN+rVV10", "before_relaxation": {"source": "a measured one from the Crystallography Open Database", "space_group": "P-1", "cell": {"a": 8.354, "b": 8.795, "c": 10.168, "alpha": 92.33, "beta": 100.38, "gamma": 104.59}, "sites": [["Tl", "2i", 0.0346, 0.3192, 0.1237], ["B", "2i", 0.3942, 0.2837, 0.7198], ["C", "2i", 0.1696, 0.6894, 0.3182], ["C", "2i", 0.1982, 0.0304, 0.7842], ["C", "2i", 0.2025, 0.2981, 0.4921], ["C", "2i", 0.2049, 0.0905, 0.3787], ["C", "2i", 0.2439, 0.4772, 0.8048], ["C", "2i", 0.2493, 0.0667, 0.9978], ["C", "2i", 0.3053, 0.0945, 0.5005], ["C", "2i", 0.3088, 0.7414, 0.1631], ["C", "2i", 0.3273, 0.6804, 0.3679], ["C", "2i", 0.3464, 0.1936, 0.9535], ["C", "2i", 0.3769, 0.6984, 0.7495], ["C", "2i", 0.4601, 0.591, 0.721], ["N", "2i", 0.1419, 0.2197, 0.374], ["N", "2i", 0.1562, 0.963, 0.89], ["N", "2i", 0.1572, 0.7292, 0.188], ["N", "2i", 0.2401, 0.6257, 0.8032], ["N", "2i", 0.3039, 0.2284, 0.5744], ["N", "2i", 0.314, 0.1715, 0.8156], ["N", "2i", 0.3743, 0.4478, 0.7563], ["N", "2i", 0.4194, 0.7141, 0.2693], ["H", "2i", 0.085, 0.673, 0.364], ["H", "2i", 0.153, 0.992, 0.697], ["H", "2i", 0.164, 0.397, 0.828], ["H", "2i", 0.168, 0.012, 0.306], ["H", "2i", 0.18, 0.394, 0.516], ["H", "2i", 0.242, 0.046, 0.078], ["H", "2i", 0.334, 0.769, 0.087], ["H", "2i", 0.348, 0.035, 0.54], ["H", "2i", 0.377, 0.67, 0.446], ["H", "2i", 0.405, 0.816, 0.739], ["H", "2i", 0.411, 0.271, 0.999], ["H", "2i", 0.44, 0.398, 0.311]]}}, "values": {"formation_energy_eV_per_atom": -0.089, "energy_above_hull_meV_per_atom": 178, "cohesive_energy_eV_per_atom": 5.02, "band_gap_eV": 4.44, "gap_is_direct": false, "least_direct_gap_eV": 4.49, "density_g_per_cm3": 2.32, "volume_Å3_per_atom": 10.2, "magnetic_order": "none", "formation_energy_with_spin_orbit_eV_per_atom": -0.084, "band_gap_with_spin_orbit_eV": 4.31, "least_direct_gap_with_spin_orbit_eV": 4.37, "covalent_groups_of_non_metals_per_formula_unit": {"C12H12BN8": 1}, "dimensions_of_bonding": 1, "is_polar": false, "nearest_neighbours_Å": {"C–H": 1.08, "C–N": 1.32, "B–N": 1.54, "Tl–N": 2.6}, "neighbours": {"Tl": "3 N (1 at 2.60, 1 at 2.70 and 1 at 2.79 Å) [distorted TlN₃ trigonal pyramid; 1 more N at 3.20 Å]", "B": "4 N at 1.54 Å", "C1, C4, C6, C7, C9, C10, C11 and C12": "1 H at 1.08 Å, 1 C at 1.37 Å and 1 N at 1.37 to 1.38 Å (C–C–N 107 to 110°)", "C2, C3, C5 and C8": "1 H at 1.08 Å and 2 N at 1.32 to 1.36 Å (N–C–N 112 to 113°)", "N1, N2 and N4": "2 C at 1.32 to 1.38 Å (105 to 106° apart) and 1 Tl at 2.60 to 2.79 Å", "N3": "2 C at 1.32 and 1.37 Å (105° apart)", "N5, N6, N7 and N8": "2 C at 1.36 to 1.38 Å (106° apart) and 1 B at 1.54 Å", "H1, H2, H3, H4, H5, H6, H7, H8, H9, H10, H11 and H12": "1 C at 1.08 Å"}, "lowest_mixture_of_other_formulas": [{"formula": "C3H6N6", "space_group": "P2_1/c", "share_of_atoms": 0.331, "formation_energy_eV_per_atom": -0.23}, {"formula": "NH3", "space_group": "P2_13", "share_of_atoms": 0.294, "formation_energy_eV_per_atom": -0.365, "structure_is_from": "the Materials Project"}, {"formula": "C", "share_of_atoms": 0.287}, {"formula": "BN", "space_group": "P6_3/mmc", "share_of_atoms": 0.059, "formation_energy_eV_per_atom": -1.409, "structure_is_from": "the Materials Project"}, {"formula": "Tl", "share_of_atoms": 0.029}], "energy_above_that_mixture_meV_per_atom": 178}, "measured": ["Measured at 100 K: a = 8.354 Å, b = 8.795 Å, c = 10.168 Å, α = 92.33°, β = 100.38° and γ = 104.59° (Inorganic Chemistry, 2004; COD 4311264). The relaxed volume is 2.1% smaller. In the measured cell, the relaxed fractional coordinates put every atom but H within 0.10 Å of its measured place, and every H within 0.37 Å. A measured place of H is often rough, above all where it was found with X-rays, which hardly see H and put it too near the atom that it is bonded to."], "notes_on_the_results": {"notes": ["DFT reaches this structure both by itself and after a learned potential has taken the relaxation's first steps. No distortion of lower symmetry was looked for, except any that an order of spins or orbitals brings, so the crystal may be unstable against one.", "The strongest bonds, judged by their lengths, form chains, and the shortest contact between those is H–H at 2.18 Å. Between atoms other than H it is Tl–N at 3.20 Å.", "The formation energy is relative to hcp Tl, α-rhombohedral B, graphite, N₂ molecules and H₂ molecules.", "No moments survive from a start with parallel spins.", "The band gap is indirect, from a point near k = (0.18, 0.23, 0.04) to the zone-boundary point k = (−0.5, 0.5, 0.5). The least direct gap lies at a point near k = (0.5, −0.33, 0.33). Here k is in the reciprocal axes of the conventional cell."]}, "run_times": {"relaxation_and_ground_state": ["The learned potential PET-MAD, first guess at the structure, which DFT may not use (68 atoms): 71 s on 4 vCPUs (AMD EPYC).", "r²SCAN+rVV10 single point, 3 runs (68 atoms): from 11 s (12 k-points) to 21 s (18 k-points, spin-polarised) on 16 vCPUs (AMD EPYC), summing to 53 s.", "r²SCAN+rVV10 relaxation, 4 runs (68 atoms): from 16 s (18 k-points, 2 steps) to 53 s (18 k-points, 12 steps) on 16 vCPUs (AMD EPYC), summing to 2.4 min.", "r²SCAN+rVV10 single point with band energies, 2 runs (68 atoms, 18 k-points): 32 s (bands at 66 k-points) and 32 s (bands at 67 k-points) on 16 vCPUs (AMD EPYC).", "r²SCAN+rVV10+SOC single point with band energies, 2 runs (68 atoms, 12 k-points): 34 s (bands at 17 k-points) and 48 s (with a search for the band edges over many further k-points) on 16 vCPUs (AMD EPYC).", "Together these used 96 vCPU-minutes."]}}